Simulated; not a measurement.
{"formula": "CaNpRh5P2", "space_group": "P4/mmm", "property": "Mössbauer parameters", "of": {"nucleus": "237Np"}, "method": {"name": "r²SCAN", "program": "dft", "known_error": "In our tests its isomer shifts missed 6 measured ones by 6 mm/s on average, of a range of 92."}, "notes": ["The parameters are for atoms at rest. They are calculated with harder PAW data than usual. Velocities are for the γ ray of 59.54 keV. The coupling is eQVzz, for the ground level's tabulated quadrupole moment Q of +3886 mb (Stone, IAEA, INDC(NDS)-0833, 2021).", "The isomer shift is against NpAl₂, from the density at the nucleus by a straight line that is fitted to the measured shifts of 6 sites. So few sites, of which only one is in a metal, make the known error itself unsure. The one of Np(VI) was missed by 16 mm/s when it was left out of the fit. We haven't compared this nucleus's calculated couplings with measured ones.", "Spin–orbit coupling is left out, which can move the gradients at and beside Np. In our tests it moved some heavy elements' by next to nothing, and Bi's in Bi₂Se₃ by over half.", "The gradients are those of the magnetic state, whose order, uneven filling of the orbitals or slight distortion can give a site a gradient or an asymmetry that the structure's symmetry forbids.", "The remaining notes are on the crystal's structure and ground state.", "A partly filled 5f shell has several states in r²SCAN, and a calculation can end in one that is up to 0.1 eV per atom above the lowest, with another gap and another ranking of the magnetic orders. In our tests, r²SCAN's volumes for metals with moments on uranium, plutonium or americium ran from 6% too small to 15% too large.", "The ground state's moments on neptunium are the spins alone, without the orbital moments that spin–orbit coupling brings. The real moments on neptunium, and their order, may be quite different, and in many such metals they vanish.", "DFT can miss strong correlation in the 5f bands of neptunium, so the real states at the Fermi level may be quite different.", "r²SCAN can give a metal moments that are too large, or that the real one lacks, and can choose the wrong order."], "caution": "The crystal's structure or ground state is in some doubt; see the notes after the results.", "structure": {"cell": {"a": 4.059, "c": 8.795}, "sites": [["Ca", "1a", 0, 0, 0], ["Np", "1b", 0, 0, 0.5], ["Rh", "1d", 0.5, 0.5, 0.5], ["Rh", "4i", 0, 0.5, 0.2623], ["P", "2h", 0.5, 0.5, 0.1392]], "relaxed_in": "r²SCAN", "starting_structure": "a calculated one from the Alexandria database"}, "values": {"sites": {"Np": {"isomer_shift_mm_per_s": -30, "quadrupole_coupling_mm_per_s": null}}}, "ground_state": {"method": "r²SCAN", "program": "dft", "energy_above_hull_meV_per_atom": 0, "magnetic_order": "antiferromagnetic", "kind_of_order_is_decided_in_this_method": false}, "notes_on_the_results": {"notes": ["At Np the calculation gives a quadrupole coupling eQVzz of −17.16 mm/s, from Vzz = −8.77 along c and η = 0.36 (a coarser mesh of k-points changes it by 1.12 mm/s), with Vzz in 10²¹ V/m².", "No quadrupole coupling is given as a value, since the f shell may be partly filled, and this calculation can't be relied on for which of its orbitals are filled.", "No hyperfine field is given, since at Np it usually comes mostly from the 5f electrons' orbital moment, which needs spin–orbit coupling.", "The remaining notes are on the crystal's structure and ground state.", "The magnetic order is undecided, since the lowest states are too close to rank with confidence.", "In its magnetic order, a distortion strains the crystal by up to 0.2%, which is averaged out in the structure that is given."]}, "run_times": {"this_property": ["r²SCAN single point with electric field gradients, 2 runs (18 atoms, spin-polarised, 800 eV cutoff): 69 s (288 k-points) and 5.5 min (640 k-points) on 16 vCPUs."]}}